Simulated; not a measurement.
{"formula": "MgBeSe2", "space_group": "I-42d", "property": "shifts of the vibrations at Γ with pressure", "method": {"name": "harmonic modes at Γ, from force constants by perturbation theory in r²SCAN, in cells with 2% less and more volume, with the shape and atoms relaxed", "program": "The DFT code, with our own scripts for the modes and their slopes", "known_error": "In our tests on 14 insulators without moments, half of 62 measured slopes, all under 10 cm⁻¹ per GPa, were met within 0.4, and nine in ten within 1.1."}, "notes": ["A Grüneisen parameter is −d ln ν/d ln V, and a slope is that times the frequency over the bulk modulus, both at zero pressure and 0 K.", "In our tests, two codes' Grüneisen parameters differed by up to 0.15 for lines above 170 cm⁻¹, and mostly by up to 0.4 for those from 90 to 150, and none under 90 was compared. For a line near 90 cm⁻¹ that pressure softens fast, they were −5.9 and −4.4.", "Polar modes are taken at their transverse frequencies.", "The remaining notes are on the crystal's structure and ground state.", "The gap in r²SCAN is typically 20 to 30% too narrow, by our tests."], "structure": {"cell": {"a": 5.644, "c": 10.715}, "sites": [["Mg", "4a", 0, 0, 0], ["Be", "4b", 0, 0, 0.5], ["Se", "8d", 0.2962, 0.25, 0.125]], "relaxed_in": "r²SCAN", "starting_structure": "a calculated one from the Alexandria database"}, "values": {"highest_mode_slope_cm-1_per_GPa": 10.2, "highest_mode_gruneisen_parameter": 1.28, "least_gruneisen_parameter_of_modes_from_50_cm-1": -0.8, "modes": [{"frequency_cm-1": 100, "symmetry": "E", "allowed_in": "Raman and infrared", "gruneisen_parameter": -0.8, "slope_cm-1_per_GPa": -1.2, "kinetic_energy_and_motion": "Se 81%, Mg 18%"}, {"frequency_cm-1": 137, "symmetry": "B2", "allowed_in": "Raman and infrared", "gruneisen_parameter": -0.1, "slope_cm-1_per_GPa": -0.3, "kinetic_energy_and_motion": "Se 75%, Mg 20%"}, {"frequency_cm-1": 141, "symmetry": "B1", "allowed_in": "Raman", "gruneisen_parameter": 0.0, "slope_cm-1_per_GPa": -0.1, "kinetic_energy_and_motion": "Se 72%, Mg 24%"}, {"frequency_cm-1": 148, "symmetry": "E", "allowed_in": "Raman and infrared", "gruneisen_parameter": 0.2, "slope_cm-1_per_GPa": 0.5, "kinetic_energy_and_motion": "Se 91%"}, {"frequency_cm-1": 173, "symmetry": "A2", "allowed_in": "neither Raman nor infrared", "gruneisen_parameter": 0.94, "slope_cm-1_per_GPa": 2.6, "kinetic_energy_and_motion": "Se 100%"}, {"frequency_cm-1": 178, "symmetry": "A1", "allowed_in": "Raman", "gruneisen_parameter": 1.12, "slope_cm-1_per_GPa": 3.2, "kinetic_energy_and_motion": "Se 100%"}, {"frequency_cm-1": 196, "symmetry": "A2", "allowed_in": "neither Raman nor infrared", "gruneisen_parameter": 1.24, "slope_cm-1_per_GPa": 3.9, "kinetic_energy_and_motion": "Se 100%"}, {"frequency_cm-1": 263, "symmetry": "B2", "allowed_in": "Raman and infrared", "gruneisen_parameter": 1.35, "slope_cm-1_per_GPa": 5.7, "kinetic_energy_and_motion": "Mg 67%, Se 33%"}, {"frequency_cm-1": 282, "symmetry": "B1", "allowed_in": "Raman", "gruneisen_parameter": 1.47, "slope_cm-1_per_GPa": 6.7, "kinetic_energy_and_motion": "Mg 71%, Se 27%"}, {"frequency_cm-1": 289, "symmetry": "E", "allowed_in": "Raman and infrared", "gruneisen_parameter": 1.67, "slope_cm-1_per_GPa": 7.7, "kinetic_energy_and_motion": "Mg 81%, Se 19%"}, {"frequency_cm-1": 292, "symmetry": "E", "allowed_in": "Raman and infrared", "gruneisen_parameter": 1.54, "slope_cm-1_per_GPa": 7.2, "kinetic_energy_and_motion": "Mg 82%, Se 18%"}, {"frequency_cm-1": 418, "symmetry": "E", "allowed_in": "Raman and infrared", "gruneisen_parameter": 2.0, "slope_cm-1_per_GPa": 13.4, "kinetic_energy_and_motion": "Be 93%; stretches Be–Se"}, {"frequency_cm-1": 422, "symmetry": "B2", "allowed_in": "Raman and infrared", "gruneisen_parameter": 1.99, "slope_cm-1_per_GPa": 13.5, "kinetic_energy_and_motion": "Be 90%; stretches Be–Se"}, {"frequency_cm-1": 471, "symmetry": "E", "allowed_in": "Raman and infrared", "gruneisen_parameter": 1.33, "slope_cm-1_per_GPa": 10.0, "kinetic_energy_and_motion": "Be 96%; stretches Be–Se"}, {"frequency_cm-1": 498, "symmetry": "B1", "allowed_in": "Raman", "gruneisen_parameter": 1.28, "slope_cm-1_per_GPa": 10.2, "kinetic_energy_and_motion": "Be 94%; stretches Be–Se"}], "bulk_modulus_GPa": 62, "percent_change_of_axes_for_1_percent_of_volume": {"a": 0.27, "c": 0.45}}, "ground_state": {"method": "r²SCAN", "program": "dft", "energy_above_hull_meV_per_atom": 44, "magnetic_order": "none"}, "notes_on_the_results": {"notes": ["A separate calculation of its harmonic spectrum, by frozen waves, found no imaginary mode at its own wavevectors."]}, "run_times": {"this_property": ["r²SCAN relaxation in a fixed cell, 7 runs (8 atoms, 245 k-points): from 11 s to 22 s (both of those: 1 step) on 4 vCPUs, summing to 1.8 min.", "r²SCAN DFPT Γ-point phonons with their ground state, 3 runs (8 atoms, 75 k-points): 13 to 15 s each on 16 vCPUs (AMD EPYC), summing to 43 s.", "Together these used 19 vCPU-minutes."]}}